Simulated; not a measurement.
{"formula": "K2YF5", "space_group": "Pnma", "property": "refractive index and optical absorption", "method": {"name": "r²SCAN by independent particles, moved to HSE06's gap, without excitons, local fields, phonons or spin–orbit coupling", "program": "dft", "known_error": "In our tests on 54 crystals with direct gaps over 1.2 eV, it missed the refractive index measured below the gap by 3% on average, while Abbe numbers were about a quarter too high, and absorption near the edge was often only half the measured."}, "notes": ["The onsets rest on HSE06's gap, which is too narrow in such halides, and leave out excitons, which lower a real edge and so take back part of that error. In our tests on five, that gap lay from 1.5 eV under the measured edge of absorption to 0.3 above it.", "The remaining notes are on the crystal's structure and ground state.", "The gap of a halide in r²SCAN is typically 25 to 35% too narrow, by our tests."], "values": {"refractive_index_at_long_wavelengths": 1.45, "electronic_permittivity": 2.1, "refractive_index_at_589_nm": 1.46, "birefringence_at_long_wavelengths": 0.003, "birefringence_at_589_nm": 0.003, "abbe_number": 100, "onset_of_direct_absorption_at_1_per_μm_eV": 9.43, "onset_above_band_gap_eV": 0.21, "onset_of_direct_absorption_at_10_per_μm_eV": 10.14, "direct_absorption_at_589_nm_per_μm": 0, "efficiency_of_an_ideal_solar_cell_0.5_μm_thick_by_direct_absorption_percent": 0.0}, "structure": {"cell": {"a": 10.723, "b": 7.244, "c": 6.563}, "sites": [["K", "8d", 0.1709, 0.0035, 0.0359], ["Y", "4c", 0.003, 0.25, 0.5652], ["F", "4c", 0.0122, 0.25, 0.8978], ["F", "4c", 0.1683, 0.25, 0.3705], ["F", "4c", 0.3063, 0.25, 0.8383], ["F", "8d", 0.0761, 0.5351, 0.649]], "relaxed_in": "r²SCAN", "starting_structure": "a measured one from the Crystallography Open Database"}, "ground_state": {"method": "r²SCAN", "program": "dft", "energy_above_hull_meV_per_atom": 0, "magnetic_order": "none"}, "notes_on_the_results": {"notes": ["Every transition is moved up by 1.32 eV, which makes the least direct gap 9.22 eV, as in HSE06. That is also its band gap.", "The transition across r²SCAN's least direct gap, at Γ, is weak: its Kane energy 2|p|²/m is 0.48 eV, as a mean over polarisations (1.4 along a, 0.00 along b and 0.00 along c). The first transition at that point whose mean Kane energy is 1 eV or more lies 0.25 eV higher.", "Some polarisation reaches 1 per μm at 9.35 eV, and at 9.48 eV all of them do, a spread of 0.14 eV. By axis, it is first reached at 9.35 eV along a, 9.48 eV along b and 9.38 eV along c.", "Up to 16 eV, the mean ε₂, smoothed, has peaks of 2.0 at 10.8 eV, 2.1 at 11.8 eV and 2.8 at 13.1 eV."]}, "run_times": {"this_property": ["HSE06 single point with band energies (32 atoms, 12 k-points, bands at 6 k-points): 39 s on 16 vCPUs (AMD EPYC).", "r²SCAN single point with independent-particle optics, 2 runs (32 atoms, 36 k-points): 40 s (1 k-point for the optics, 104 empty bands) and 12 min (148 empty bands) on 4 vCPUs (AMD EPYC).", "Together these used 61 vCPU-minutes."]}}